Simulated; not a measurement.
{"formula": "InGeTe2", "space_group": "R-3m", "property": "surface energy and work function", "of": {"face": "(1 0 -1 1)", "termination": "half a plane of In, with Te at 0.90 Å beneath it as cut"}, "method": {"name": "r²SCAN+rVV10 on a slab", "program": "dft", "known_error": "In our r²SCAN tests, work functions were 0.2 eV too low on average and up to 0.7 (37 faces of 16 crystals), and five elements' mean surface energies within 21% of measurement; compounds' are untested."}, "notes": ["The surface stress is rough: in our test on one face of a metal, it went from 0.8 to 1.9 N/m with the mesh and the thickness.", "The cut leaves half of one plane on each side, and a face that ends in a whole plane can have very different values.", "The cut breaks 9.8 In–Te (3.08 Å) and 6.6 Ge–Te (2.98 Å) bonds per nm², for the two new faces together.", "The slab is bare and stoichiometric. A learned potential (PET-OMat) chose its cut and starting positions, from which r²SCAN+rVV10 relaxed it. A reconstruction may have been missed, and no other thickness was tried.", "The values leave out spin–orbit coupling."], "values": {"surface_energy_J_per_m2": 0.41, "work_function_eV": 4.36, "tensile_surface_stress_averaged_over_directions_N_per_m": 0.4, "outer_atoms_move_out_from_slab_middle_A": {"In": 0.07}}, "structure": {"cell": {"a": 4.283, "c": 21.024}, "sites": [["In", "3a", 0, 0, 0], ["Ge", "3b", 0, 0, 0.5], ["Te", "6c", 0, 0, 0.2459]], "relaxed_in": "r²SCAN+rVV10", "starting_structure": "a calculated one from the Materials Project", "slab": {"atoms": 32, "thickness_A": 14.6, "surface_cell": {"a": 7.43, "b": 8.57, "gamma": 73.3}}}, "ground_state": {"method": "r²SCAN+rVV10", "program": "dft", "energy_above_hull_meV_per_atom": 91, "magnetic_order": "none"}, "notes_on_the_results": {"notes": ["Another cut of this face gives 0.43 J/m², as the mean of its two sides.", "Another cut of this face gives 0.43 J/m²."]}, "run_times": {"this_property": ["The learned potential PET-OMat, first guess at the structure, which DFT may not use (4 atoms): 8 s on 4 vCPUs (AMD EPYC).", "The learned potential PET-OMat, screening and relaxations of candidate slabs, 3 runs (at most 112 atoms): from 28 s (1 face) to 3.0 min (13 faces) on 16 vCPUs (AMD EPYC), summing to 4.1 min.", "r²SCAN+rVV10 relaxation in a fixed cell (20 atoms, 45 k-points, cell with vacuum, 5 steps): 3.4 min on 4 vCPUs (Intel Xeon Platinum 8488C).", "r²SCAN+rVV10 relaxation in a fixed cell, 3 runs (16 atoms, 45 k-points, cell with vacuum): from 15 s (5 steps) to 55 s (6 steps) on 16 vCPUs, summing to 2.0 min.", "r²SCAN+rVV10 single point (20 atoms, 91 k-points, cell with vacuum): 3 s on one H100 GPU.", "r²SCAN+rVV10 single point, 4 runs: from 14 s to 35 s (both of those: 16 atoms, 104 k-points, cell with vacuum) on 16 vCPUs (AMD EPYC), summing to 85 s.", "r²SCAN+rVV10 single point (4 atoms, 1,872 k-points): 43 s on 4 vCPUs (Intel Xeon).", "r²SCAN+rVV10 single point, 3 runs: from 52 s (8 atoms, 936 k-points) to 2.6 min (32 atoms, 52 k-points, cell with vacuum) on 4 vCPUs, summing to 4.4 min.", "r²SCAN+rVV10 single point, 2 runs: 37 s (8 atoms, 1,008 k-points) and 46 s (32 atoms, 56 k-points, cell with vacuum) on 16 vCPUs (AMD EPYC).", "r²SCAN+rVV10 single point with band energies (16 atoms, 104 k-points, bands at 26 k-points, cell with vacuum): 18 s on 16 vCPUs (AMD EPYC).", "r²SCAN+rVV10 relaxation in a fixed cell, 2 runs (32 atoms, cell with vacuum): 36 s (25 k-points, 5 steps) and 61 s (27 k-points, 6 steps) on 16 vCPUs (AMD EPYC).", "Together these used 3.5 vCPU-hours and 3 s of an H100.", "These runs were for 6 cuts of its faces together."]}}